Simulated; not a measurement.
{"formula": "RhPt5B3", "space_group": "C2/m", "property": "orbital make-up of the electronic states", "method": {"name": "r²SCAN, with Löwdin's projections of the states", "program": "our DFT code", "known_error": "In our tests on 61 crystals, our DFT code and VASP agreed within 0.05 eV on a centre and 1 point on a share nine times in ten, but another choice of orbitals often changes a share by 10 to 60% of itself, and typically moves a centre by 0.1 eV, or by 0.3 for an early metal's d and 0.7 for a metal's p."}, "notes": ["Our DFT code projects the states on free atoms' orbitals, made orthogonal by Löwdin's method, and our own script averages over energy, so counts and shares are approximate.", "A shell's centre is the mean energy of the middle 80% of its filled states, over all its element's atoms, and its marks are the means around their 10% and 90% points. Its count includes its share of the bonds, so a formally empty shell has one too.", "Energies are from the Fermi level, and states are counted down to −12 eV, or −17 for B 2p. A shell may have gaps between its marks, so its centre is a mean and needn't be a level. Weight in a distant band can pull a mark far out, and the centre too.", "Densities of states are of both spins, and are converged to about 5%, except beside narrow peaks and in dips. Those at the Fermi level are averaged over about 0.1 eV, so beside a steep edge they take in its tail.", "The rest of the states lies in shells that aren't named, such as most elements' outer s, or in no orbital, as between the atoms. Most metals' empty p shells aren't projected on, so their neighbours' counts and shares take in part of that weight.", "These states are calculated without spin–orbit coupling, which would split Pt 5d."], "structure": {"cell": {"a": 9.516, "b": 7.037, "c": 7.702, "beta": 113.47}, "sites": [["Rh", "4i", 0.0991, 0, 0.2976], ["Pt", "4g", 0, 0.2997, 0], ["Pt", "4i", 0.2329, 0, 0.0331], ["Pt", "4i", 0.4365, 0, 0.635], ["Pt", "8j", 0.1676, 0.1998, 0.6655], ["B", "2a", 0, 0, 0], ["B", "2c", 0, 0, 0.5], ["B", "4i", 0.3274, 0, 0.3353], ["B", "4i", 0.3334, 0, 0.8321]], "relaxed_in": "r²SCAN", "starting_structure": "a calculated one from the Alexandria database"}, "values": {"filled_shells": {"Rh 4d": {"electrons_per_atom": 8.3, "centre_eV": -2.55, "lower_mark_eV": -5.8, "upper_mark_eV": -0.9}, "Pt 5d": {"electrons_per_atom": 8.9, "centre_eV": -3.78, "lower_mark_eV": -6.9, "upper_mark_eV": -1.4}, "B 2p": {"electrons_per_atom": 2.5, "centre_eV": -5.52, "lower_mark_eV": -7.7, "upper_mark_eV": -1.9}}, "states_at_the_fermi_level_per_eV_per_atom": 0.23, "mean_states_per_eV_per_atom_in_ranges_from_the_fermi_level": {"−1.5 to 0 eV": 0.64, "−0.3 to 0 eV": 0.22, "0 to 0.3 eV": 0.24, "0 to 1.5 eV": 0.3}, "shares_at_the_fermi_level_percent": {"Pt 5d": 45, "Rh 4d": 19, "B 2p": 17, "the rest": 18}, "states_at_the_fermi_level_per_eV_per_atom_of_its_element": {"Rh 4d": 0.4, "Pt 5d": 0.19, "B 2p": 0.12}}, "ground_state": {"method": "r²SCAN", "program": "our DFT code", "energy_above_hull_meV_per_atom": 67, "magnetic_order": "none"}, "notes_on_the_results": {"notes": ["Within 1.5 eV of the Fermi level the density of states, per eV and atom and averaged over about 0.1 eV, is highest (1.23) at the lower end of that range. Within 1.5 eV of the Fermi level it is lowest (0.12) at the upper end of that range."]}, "run_times": {"this_property": ["Our DFT code, r²SCAN single point with density of states (18 atoms, 245 k-points, 1,440-point k-mesh for the density of states): 1.9 min on 16 vCPUs (Intel Xeon)."]}}